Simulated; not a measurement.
{"formula": "Mg3Au3Ga8", "space_group": "Immm", "property": "Mössbauer parameters", "of": {"nucleus": "197Au"}, "method": {"name": "r²SCAN", "program": "dft", "known_error": "Those of linear gold(I) were 11 to 38% too small, and those of square-planar gold(III) up to 1.9 mm/s off, most of all where the measured one is near zero."}, "notes": ["Spin–orbit coupling is left out, which can move the gradients at and beside Au. In our tests it moved some heavy elements' by next to nothing, and Bi's in Bi₂Se₃ by over half.", "Where the asymmetry is near 1, the signs and Vzz's axis say little.", "The line was fitted to shifts from −1.47 to +2.45 mm/s, so one outside that range may be further off."], "values": {"sites": {"Au1": {"isomer_shift_mm_per_s": null, "quadrupole_splitting_mm_per_s": 1.13, "Vzz_1e21_V_per_m2": 9.73, "asymmetry": 0.78, "Vzz_axis": "along c"}, "Au2": {"isomer_shift_mm_per_s": null, "quadrupole_splitting_mm_per_s": -0.89, "Vzz_1e21_V_per_m2": -7.4, "asymmetry": 0.92, "Vzz_axis": "along c"}}}, "structure": {"cell": {"a": 4.121, "b": 10.175, "c": 12.034}, "sites": [["Mg", "2a", 0, 0, 0], ["Mg", "4i", 0, 0, 0.3243], ["Au", "2d", 0.5, 0, 0.5], ["Au", "4h", 0, 0.2028, 0.5], ["Ga", "8l", 0, 0.2818, 0.1423], ["Ga", "8l", 0, 0.3787, 0.3384]], "relaxed_in": "r²SCAN", "starting_structure": "a guess, made by putting other elements into a known structure and scaling its cell"}, "ground_state": {"method": "r²SCAN", "program": "dft", "energy_above_hull_meV_per_atom": 99, "magnetic_order": "none"}, "notes_on_the_results": {"notes": ["The parameters are for atoms at rest. Velocities are for the γ ray of 77.3 keV. The splitting has the sign of eQVzz, for the ground level's tabulated quadrupole moment Q of +547 mb (Stone, IAEA, INDC(NDS)-0833, 2021). A site's number counts its element's sites in the structure's order.", "At Au1 the isomer shift comes out as +1.96 mm/s.", "At Au2 the isomer shift comes out as +2.48 mm/s.", "By Löwdin's projections in the DFT code, Au1's d orbitals hold 9.69 electrons, and dxy + dx²−y² − (dxz + dyz)/2 − dz² is −0.01, with z along the axis of Vzz; Au2's d orbitals hold 9.61 electrons, and dxy + dx²−y² − (dxz + dyz)/2 − dz² is +0.04, with z along the axis of Vzz. These counts move charge from anions to cations, so they compare only between sites with like neighbours, and to about 0.03 electron. A positive imbalance makes Vzz more positive, but uneven p orbitals, which aren't counted, often outweigh it.", "The isomer shift is against a source in Pt, from the density at the nucleus by a straight line that is fitted to the measured shifts of 12 sites. It misses those by nearly a fifth of their range, so the shift isn't given as a value."]}, "run_times": {"this_property": ["r²SCAN single point with electric field gradients (14 atoms, 768 k-points): 2.3 min on 4 vCPUs (Intel Xeon).", "r²SCAN single point with electric field gradients on a coarser k-mesh as a check (14 atoms, 375 k-points): 24 s on 4 vCPUs (Intel Xeon).", "r²SCAN single point (14 atoms, 375 k-points): 24 s on 16 vCPUs (Intel Xeon).", "Together these used 17 vCPU-minutes."]}}